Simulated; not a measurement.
{"series": "Knocking Cl, kicked with any ligands of its own, off bare Cu(100), along the normal, after a modification (added Cl)", "what_changes": "the coverage, and with it the site", "about": "These values are gathered from the members' own records, and the series may have further members that aren't given here. A pair of members is compared in the methods that have both. The methods disagree on it if two put it in opposite orders, each by more than any stated margin, and it's otherwise too close to tell if one is within that margin. Signs are counted likewise. A percentage is null where the mean size is within the margin. Agreement between methods doesn't show that they're right.", "quantities": [{"quantity": "the least kick that takes it off, in eV", "methods_and_checks": ["Molecular dynamics in r²SCAN in VASP, on few k-points, with each threshold found to within 3%. Where surfaces are compared, each has one site, chosen for its few bonds to the host, and beside a foreign atom if any is. It needn't be the easiest site. A group's atoms all get the same velocity, and the threshold for a recoil of just one of them could be quite different. A sample was searched again in other functionals. Three thresholds in r²SCAN were checked against electron-beam damage. A threshold's largest part is the energy to free an atom, which was checked by 24 elements' cohesive energies, without zero-point or spin–orbit terms. In r²SCAN those are a mean of 0.36 eV (6%) off, and the differences between elements 0.51 eV (25%), of which 94% have the right sign. The three thresholds meet the marks that were set beforehand, but those differences miss theirs, of 20%, so a comparison between elemental solids is rough."], "members": [{"member": "1 in the cell, or 1.0 per nm²: Cl from atom 80, with 4 bonds to Cu", "note": "Its own record lists doubts.", "r²SCAN": 3.67}, {"member": "4 in the cell, or 3.9 per nm²: Cl from atom 80, with 4 bonds to Cu", "note": "Its own record lists doubts.", "r²SCAN": 3.63}, {"member": "8 in the cell, or 7.9 per nm²: Cl from atom 80, with 4 bonds to Cu", "note": "Its own record lists doubts.", "r²SCAN": 3.41}, {"member": "12 in the cell, or 11.8 per nm²: Cl from atom 90, with 2 bonds to Cu", "r²SCAN": 7.21}, {"member": "16 in the cell, or 15.8 per nm²: Cl from atom 90, with 2 bonds to Cu", "r²SCAN": 6.25}]}, {"quantity": "the frozen removal energy, in eV", "methods_and_checks": ["In VASP, on few k-points. The energy to take the kicked atoms far away with every atom frozen, theirs and the slab's, as single points on the r²SCAN structure. The slab and the free atoms are each neutral, and each the lowest that a few starting spins led to. The other methods start from r²SCAN's electronic states, and only rVV10 has long-range dispersion. Nothing relaxes, so it's more than a desorption energy. It can't be measured."], "members": [{"member": "1 in the cell, or 1.0 per nm²: Cl from atom 80, with 4 bonds to Cu", "note": "Its own record lists doubts.", "r²SCAN": 3.6, "r²SCAN+rVV10": 3.78, "PBEsol": 3.84, "RPBE": 2.99}, {"member": "4 in the cell, or 3.9 per nm²: Cl from atom 80, with 4 bonds to Cu", "note": "Its own record lists doubts.", "r²SCAN": 3.51, "r²SCAN+rVV10": 3.69, "PBEsol": 3.75, "RPBE": 2.9}, {"member": "8 in the cell, or 7.9 per nm²: Cl from atom 80, with 4 bonds to Cu", "note": "Its own record lists doubts.", "r²SCAN": 3.24, "r²SCAN+rVV10": 3.47, "PBEsol": 3.51, "RPBE": 2.56}, {"member": "12 in the cell, or 11.8 per nm²: Cl from atom 90, with 2 bonds to Cu", "r²SCAN": 4.82, "r²SCAN+rVV10": 4.97, "PBEsol": 5.08, "RPBE": 4.3}, {"member": "16 in the cell, or 15.8 per nm²: Cl from atom 90, with 2 bonds to Cu", "r²SCAN": 4.34, "r²SCAN+rVV10": 4.48, "PBEsol": 4.57, "RPBE": 3.75}], "agreement": {"margin": 0.1, "all methods": {"on_each_member's_sign": {"agree": 5, "disagree": 0}, "on_each_pair's_order": {"agree": 9, "disagree": 0, "too_close_to_tell": 1}}, "r²SCAN+rVV10 against r²SCAN": {"on_each_member's_sign": {"agree": 5, "disagree": 0}, "on_each_pair's_order": {"agree": 9, "disagree": 0, "too_close_to_tell": 1}, "mean_difference": 0.176, "mean_absolute_difference_as_percent_of_the_mean_size": 4.5, "mean_absolute_difference_in_changes_between_members_as_percent_of_their_mean_size": 5.3}, "PBEsol against r²SCAN": {"on_each_member's_sign": {"agree": 5, "disagree": 0}, "on_each_pair's_order": {"agree": 9, "disagree": 0, "too_close_to_tell": 1}, "mean_difference": 0.248, "mean_absolute_difference_as_percent_of_the_mean_size": 6.4, "mean_absolute_difference_in_changes_between_members_as_percent_of_their_mean_size": 2.5}, "RPBE against r²SCAN": {"on_each_member's_sign": {"agree": 5, "disagree": 0}, "on_each_pair's_order": {"agree": 9, "disagree": 0, "too_close_to_tell": 1}, "mean_difference": -0.602, "mean_absolute_difference_as_percent_of_the_mean_size": 15.4, "mean_absolute_difference_in_changes_between_members_as_percent_of_their_mean_size": 8.5}}}]}